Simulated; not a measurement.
{"formula": "Bi3AlSe6", "space_group": "Cmc2_1", "property": "refractive index and optical absorption", "method": {"name": "r²SCAN+rVV10 by independent particles, moved to HSE06's gap, without excitons, local fields, phonons or spin–orbit coupling", "program": "dft", "known_error": "In our tests on 54 crystals with direct gaps over 1.2 eV, it missed the refractive index measured below the gap by 3% on average, while Abbe numbers were about a quarter too high, and absorption near the edge was often only half the measured."}, "notes": ["If p, d or f levels of Bi form a band edge, spin–orbit coupling mixes them, which can brighten a weak or forbidden transition, though not one that parity forbids.", "The onsets share the error of HSE06's gap. In our tests on 56 compounds of Tl, Pb or Bi, HSE06 without spin–orbit coupling missed the measured gap by 0.5 eV on average, and was usually too wide.", "Coordinates of k are in the reciprocal axes of the conventional cell.", "The remaining notes are on the crystal's structure and ground state.", "Without spin–orbit coupling, the gap in r²SCAN+rVV10 of a compound of Pb, Bi or Po can be far wider than the real one, as it is in PbTe and Bi₂Te₃.", "With spin–orbit coupling a gap in r²SCAN+rVV10 is usually too narrow, so it needn't be nearer the real one than the gap without."], "caution": "Some of these results are doubtful; see the notes after them.", "values": {"refractive_index_at_long_wavelengths": 3.64, "electronic_permittivity": 13.3, "refractive_index_at_589_nm": 5.13, "refractive_index_at_589_nm_by_polarisation": {"along a": 5.13, "along b": 5.42, "along c": 4.85}, "birefringence_at_long_wavelengths": 0.16, "birefringence_at_589_nm": 0.562, "abbe_number": null, "onset_of_direct_absorption_at_1_per_μm_eV": 1.9, "onset_above_band_gap_eV": 0.41, "onset_of_direct_absorption_at_10_per_μm_eV": 2.0, "direct_absorption_at_589_nm_per_μm": 25, "efficiency_of_an_ideal_solar_cell_0.5_μm_thick_by_direct_absorption_percent": 18.8}, "structure": {"cell": {"a": 11.452, "b": 14.166, "c": 6.831}, "sites": [["Bi", "4a", 0, 0.1013, 0], ["Bi", "8b", 0.1845, 0.3983, 0.0919], ["Al", "4a", 0, 0.3009, 0.6327], ["Se", "4a", 0, 0.2792, 0.2896], ["Se", "4a", 0, 0.4555, 0.7748], ["Se", "8b", 0.1622, 0.0309, 0.2984], ["Se", "8b", 0.165, 0.234, 0.8008]], "relaxed_in": "r²SCAN+rVV10", "starting_structure": "a calculated one from the Alexandria database"}, "ground_state": {"method": "r²SCAN+rVV10", "program": "dft", "energy_above_hull_meV_per_atom": 59, "magnetic_order": "none"}, "notes_on_the_results": {"notes": ["Every transition is moved up by 0.28 eV, which makes the least direct gap 1.70 eV, as in HSE06. The band gap in HSE06 is 1.48 eV, and without phonons nothing is absorbed between the two.", "The transition across r²SCAN+rVV10's least direct gap, at the zone-boundary point k = (0, 1, 0), is forbidden or nearly so: its Kane energy 2|p|²/m is under 0.01 eV. The first transition at that point whose mean Kane energy is 1 eV or more lies 0.23 eV higher.", "The polarisations' onsets lie close together: their spread, from where one reaches 1 per μm to where all do, is 0.04 eV.", "Up to 9 eV, the mean ε₂, smoothed by 0.1 eV, has a peak of 23 at 3.0 eV.", "Light of 589 nm lies above the direct gap, so the index there is the real part of a complex one, which we haven't tested and which can change fast with the wavelength. The mean index doesn't rise from 656 nm to 486, where it is 4.93 and 4.56, so it has no Abbe number.", "Sunlight (AM1.5G) offers 29.6 mA/cm² above the band gap of 1.48 eV, of which a film 500 nm thick on a mirror, with no reflection at its front, absorbs 17.4 by direct transitions. With only the radiative loss of a perfect absorber with that gap, a film's efficiency would be 18.8%.", "Spin–orbit coupling, which is left out, narrows the least direct gap by 0.47 eV, and may move the onsets by as much. A solar cell's efficiency could be far from this one.", "The remaining notes are on the crystal's structure and ground state.", "The ground state's band edges weren't searched for again with spin–orbit coupling, so its gap with that may be too wide."]}, "run_times": {"this_property": ["HSE06 single point with band energies (20 atoms, 36 k-points, bands at 6 k-points): 64 s on 32 vCPUs (AMD EPYC).", "r²SCAN+rVV10 single point with independent-particle optics (20 atoms, 36 k-points, 243 bands, k·p interpolation between the k-points): 2.2 min on 4 vCPUs (AMD EPYC).", "r²SCAN+rVV10 single point with independent-particle optics (20 atoms, 36 k-points, 1 k-point for the optics, 31 empty bands): 85 s on 4 vCPUs (AMD EPYC).", "Together these used 48 vCPU-minutes."]}}